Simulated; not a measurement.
{"formula": "Sc5PtZn4", "space_group": "P4/mmm", "property": "plasma frequency and Fermi velocity", "method": {"name": "r²SCAN", "program": "The DFT code and BoltzTraP2 26.3.1", "known_error": "In our tests on 28 metals, its plasma frequencies missed the measured ones by 13% in the median and were mostly too high, most of all in the magnets Fe and FeSn, at 1.7 and 2.6 times the measured."}, "notes": ["BoltzTraP2 interpolated the bands from 304 irreducible k-points. The sums over the Fermi surface are at 300 K, without spin–orbit coupling. The plasma frequency is Drude's, unscreened. All electrons are taken to have one mean free path λ, which isn't calculated. Correlations that make electrons heavier are left out."], "values": {"plasma_frequency_eV": 4.27, "rms_fermi_velocity_1e5_m_per_s": 4.41, "resistivity_times_mean_free_path_1e-16_ohm_m2": 12.9, "lowest_plasma_frequency_eV": 3.68, "highest_plasma_frequency_eV": 4.53, "resistivity_times_mean_free_path_along_best_axis_1e-16_ohm_m2": 11.6, "resistivity_times_mean_free_path_along_worst_axis_1e-16_ohm_m2": 16.7}, "structure": {"cell": {"a": 3.33, "c": 16.498}, "sites": [["Sc", "1a", 0, 0, 0], ["Sc", "2g", 0, 0, 0.2022], ["Sc", "2g", 0, 0, 0.4041], ["Pt", "1d", 0.5, 0.5, 0.5], ["Zn", "2h", 0.5, 0.5, 0.1012], ["Zn", "2h", 0.5, 0.5, 0.301]], "relaxed_in": "r²SCAN", "starting_structure": "a calculated one from the Alexandria database"}, "ground_state": {"method": "r²SCAN", "program": "dft", "energy_above_hull_meV_per_atom": 12, "magnetic_order": "none"}, "notes_on_the_results": {"notes": ["The plasma frequency is 4.53 eV in the ab plane and 3.68 along c, with a root mean square of 4.27. On their own k-mesh, these sums have 0.65 states per eV and atom at the Fermi level.", "The resistivity times λ is 11.6 × 10⁻¹⁶ Ω m² in the ab plane and 16.7 along c, with a harmonic mean of 12.9."]}, "run_times": {"this_property": ["r²SCAN single point with band energies (10 atoms, 288 k-points, bands at 56 k-points): 19 s on 4 vCPUs (AMD EPYC).", "r²SCAN single point with band energies, 4 runs (10 atoms, 288 k-points): from 9 s (bands at 128 k-points) to 18 s (bands at 320 k-points) on 16 vCPUs (AMD EPYC), summing to 54 s.", "BoltzTraP2, band interpolation and Boltzmann transport, 3 runs (10 atoms, 9 bands): from 5 s (56 irreducible k-points) to 8 s (304 irreducible k-points) on 4 vCPUs (AMD EPYC), summing to 19 s.", "Together these used 17 vCPU-minutes."]}}